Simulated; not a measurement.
{"formula": "C10H9N3OS", "space_group": "P-1", "property": "band gap under pressure", "method": {"name": "r²SCAN+rVV10, from cells of slightly less and more volume with the shape and atoms relaxed, at 0 K", "program": "dft", "known_error": "In our tests of r²SCAN on nine mostly stiff crystals without moments, the gap's dE/d ln V was on average 1.0 eV from the measured one and its dE/dP 7 meV per GPa, though a soft crystal's error per GPa can be many times that."}, "notes": ["Its molecules, chains or layers are only weakly bound to one another, so the modulus, and any slope per GPa, is rough.", "The remaining notes are on the crystal's structure and ground state.", "In a crystal of molecules, the gap in r²SCAN+rVV10 was typically 35 to 45% narrower than by G₀W₀ in our tests."], "caution": "Some of these results are doubtful; see the notes after them.", "values": {"gap_slope_with_pressure_meV_per_GPa": -19.2, "gap_slope_with_log_volume_eV": 0.2, "least_direct_gap_slope_with_log_volume_eV": 0.06, "hydrostatic_bulk_modulus_GPa": 10.4}, "structure": {"cell": {"a": 5.986, "b": 7.452, "c": 11.151, "alpha": 93.74, "beta": 101.26, "gamma": 94.67}, "sites": [["C", "2i", 0.0098, 0.12, 0.1764], ["C", "2i", 0.0282, 0.6649, 0.1862], ["C", "2i", 0.0301, 0.2234, 0.3884], ["C", "2i", 0.0827, 0.8804, 0.7189], ["C", "2i", 0.0709, 0.7762, 0.5033], ["C", "2i", 0.2143, 0.2238, 0.177], ["C", "2i", 0.233, 0.3299, 0.3877], ["C", "2i", 0.2943, 0.8266, 0.4972], ["C", "2i", 0.3182, 0.7943, 0.3745], ["C", "2i", 0.3248, 0.3295, 0.2827], ["H", "2i", 0.0785, 0.9614, 0.9059], ["H", "2i", 0.1662, 0.6225, 0.0361], ["H", "2i", 0.219, 0.2701, 0.6416], ["H", "2i", 0.2413, 0.9623, 0.7195], ["H", "2i", 0.2857, 0.2258, 0.0948], ["H", "2i", 0.3172, 0.4144, 0.4697], ["H", "2i", 0.3536, 0.7298, 0.1678], ["H", "2i", 0.4312, 0.8749, 0.5726], ["H", "2i", 0.4827, 0.412, 0.2823], ["O", "2i", 0.4885, 0.8084, 0.3257], ["N", "2i", 0.0496, 0.2884, 0.61], ["N", "2i", 0.0956, 0.7294, 0.3087], ["N", "2i", 0.1912, 0.6873, 0.1217], ["S", "2i", 0.239, 0.4274, 0.8706]], "relaxed_in": "r²SCAN+rVV10", "starting_structure": "a measured one from the Crystallography Open Database"}, "ground_state": {"method": "r²SCAN+rVV10", "program": "dft", "energy_above_hull_meV_per_atom": 216, "band_gap_eV": 2.86, "magnetic_order": "none"}, "notes_on_the_results": {"notes": ["With 2% less and more volume (steps of 0.02 in ln V), and the shape and atoms relaxed, the pressure changes by +0.23 and −0.19 GPa, which is a bulk modulus of 10.4 GPa. Each 1% of volume changes a by 0.06%, b by 0.70% and c by 0.24%, and the angles too.", "The r²SCAN+rVV10 gap changes by −5 meV when squeezed and by +3 meV when stretched, so dE/d ln V is 0.20 eV and dE/dP is −19.2 meV per GPa.", "The least direct gap changes by −2 meV when squeezed and by 0 meV when stretched, so its dE/d ln V is 0.06 eV and its dE/dP is −5.4 meV per GPa. The two sides differ, so that slope is rough.", "A slope of under 1 eV in the volume is within the method's error, so even its sign is unsure.", "The remaining notes are on the crystal's structure and ground state.", "Its volume ends 6% smaller than in the measured structure from which it began. The calculation leaves out thermal and zero-point expansion."]}, "run_times": {"this_property": ["r²SCAN+rVV10 relaxation in a fixed cell, 11 runs (48 atoms, 84 k-points): from 20 s (1 step) to 1.7 min (8 steps) on 16 vCPUs (Intel Xeon), summing to 11 min.", "r²SCAN+rVV10 single point with band energies, 3 runs (48 atoms, 24 k-points): from 9 s to 25 s (both of those: bands at 39 k-points) on 16 vCPUs, summing to 48 s.", "Together these used 3.1 vCPU-hours."]}}